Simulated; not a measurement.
{"formula": "SnNb2O6", "space_group": "C2/c", "property": "the band gap in LAK, TASK, mTASK or HLE17, semilocal stand-ins for a hybrid", "method": {"name": "a meta-GGA made for gaps, starting from the crystal as relaxed in r²SCAN", "program": "VASP 6.6.1", "settings": {"functional": "HLE17"}, "run_in": "HLE17", "in_general": "Each meta-GGA is self-consistent on the ground state's structure and magnetic order, without spin–orbit coupling. Against measured gaps, our mean signed errors for s–p semiconductors and for insulators over 4.5 eV were: TASK +0.1 and −0.5 eV, mTASK +0.4 and +0.5, LAK −0.2 and −2.4, HLE17 −0.3 and −1.7, and r²SCAN −0.6 and −2.5. All were low for oxides with empty d shells, and TASK averaged −0.7 in oxides and fluorides. VASP gives the levels, and our own scripts find the band edges. Any check in GPAW calls Libxc through a wrapper of our own for LAK and HLE17, and makes some of its PAW files afresh.", "caveats": ["HLE17's authors scaled its exchange and correlation empirically, partly to match semiconductors' measured band gaps, and this crystal may have been among those used."]}, "structure": {"cell": {"a": 17.168, "b": 4.892, "c": 5.586, "beta": 91.4}, "sites": [["Sn", "4e", 0, 0.2273, 0.25], ["Nb", "8f", 0.1699, 0.2407, 0.6749], ["O", "8f", 0.0729, 0.0804, 0.5931], ["O", "8f", 0.1435, 0.4605, 0.9267], ["O", "8f", 0.2192, 0.0607, 0.3508]], "relaxed_in": "r²SCAN", "starting_structure": "a measured one from the Crystallography Open Database"}, "values": {"band_gap_in_HLE17_in_eV": 1.81, "excess_of_the_least_direct_gap_over_the_band_gap_in_HLE17_in_eV": 0.1}, "notes_on_the_results": {"notes": ["Band gap in HLE17, by VASP, on the structure that r²SCAN gave: 1.81 eV, indirect, from the zone-boundary point k = (1, 0, 0) to a point near k = (1, 0.26, −0.17). The least direct gap is 1.92 eV, at a point near k = (0.97, 0.18, 0.07). Here k is in the reciprocal axes of the conventional cell.", "Band gap in r²SCAN itself, by our DFT code in the ground state: 1.93 eV, indirect, from the zone-boundary point k = (1, 0, 0) to a point near k = (0.98, 0.27, −0.14)."]}, "run_times": {"this_calculation": ["VASP, HLE17 ground state and band-edge search (18 atoms, 36 k-points): 6.5 min on 16 vCPUs (Intel Xeon)."]}}